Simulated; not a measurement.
{"formula": "GeO", "space_group": "Pca2_1", "property": "point defect", "of": {"defect": "As on Ge's site"}, "method": {"name": "HSE06 supercell at one k-point, with the atoms held where r²SCAN+rVV10 left them after a search in PBEsol, and corrected for its size", "program": "VASP 6.6.1, with our DFT code for the band gap and the permittivities, and pydefect 0.10.1 for the correction"}, "notes": ["Charges from +1 to −3 were calculated, in a supercell of 64 atoms whose images lie 10.5 Å apart. There, at one mean-value k-point, away from Γ, VASP relaxed 16 defect structures with PBEsol, and then, with r²SCAN+rVV10, the best at each charge that the defect held. A relaxation stops, often at its first step in the second functional, once it is predicted to gain under 4 meV more in the first or 8 meV in the second, and that gain is counted. One that runs out of steps may have up to 50 meV left. The size correction (after Kumagai and Oba) uses a static permittivity of 8.1 to 11.7 by axis.", "Only the nearest neighbours are listed, so longer bonds may be left out.", "The remaining notes are on the crystal's structure and ground state.", "The gap in r²SCAN+rVV10 is typically 20 to 30% too narrow, by our tests."], "caution": "Some of these results are doubtful; see the notes after them.", "values": {"host_band_gap_eV": 2.71, "stable_charges": [1, -1, -3], "transition_levels": [{"charges": "+1/-1", "above_valence_band_eV": 1.62, "below_conduction_band_eV": 1.09}, {"charges": "-1/-3", "above_valence_band_eV": 1.67, "below_conduction_band_eV": 1.04}]}, "structure": {"cell": {"a": 5.054, "b": 5.268, "c": 4.739}, "sites": [["Ge", "4a", 0.0372, 0.22, 0], ["O", "4a", 0.1232, 0.0951, 0.369]], "relaxed_in": "r²SCAN+rVV10", "starting_structure": "a guess, made by putting other elements into another crystal's structure, and relaxing or resizing it with learned potentials"}, "ground_state": {"method": "r²SCAN+rVV10", "program": "our DFT code", "energy_above_hull_meV_per_atom": 170, "magnetic_order": "none"}, "notes_on_the_results": {"notes": ["VASP then ran HSE06 on five of the defect's structures and on the perfect cell, with the atoms held. Those are the states that were stable in r²SCAN or might become so, and the hybrid hasn't tested any other charge. The valence-band top is the perfect cell's highest level, moved by r²SCAN's step from its k-point to the true top, and the gap of 2.7 eV is HSE06's by our DFT code.", "As the Fermi level rises through the gap, the defect's charge goes from +1 to −1, then −3. (+1/−1) lies 1.62 eV above the valence-band top and 1.09 eV below the conduction-band bottom. It takes more than one electron at once (negative U), and there the charge 0 lies 0.11 eV higher. (−1/−3) lies 1.67 eV above the valence-band top and 1.04 eV below the conduction-band bottom. It takes more than one electron at once (negative U), and there the charge −2 lies 0.35 eV higher.", "Counting from the valence-band top, the study from r²SCAN+rVV10's energies, in the same gap, has (+1/−1) at 1.50 eV; (−1/−3) at 1.56 eV.", "At a charge of +1, it has 3 O at 1.80 to 1.84 Å, where Ge had 3 O at 1.92 to 1.95 Å. At a charge of −1, it has 2 O at 1.93 Å, where Ge had 3 O at 1.92 to 1.95 Å (of which 1 O is now 3.00 Å away), and lies 0.8 Å off the site, and 2 O atoms have moved 0.6 to 0.7 Å off their sites. At a charge of −3, it has 1 O at 1.97 Å, where Ge had 3 O at 1.92 to 1.95 Å (of which 2 O are now 2.96 to 3.07 Å away), and lies 1.0 Å off the site, and one Ge atom has moved 1.0 Å towards the defect's site.", "HSE06 often makes so wide a gap too narrow, by a few tenths of an eV or, in the widest, by over 2 eV, so levels may lie further from one edge or both than is given, and one just inside the true gap may be missed."], "on_the_method": {"known_error": "Twenty donors' levels were 0.13 eV from measured ones on average, but the eight deeper than 0.1 eV were 0.3 off and the worst 1.2."}}, "run_times": {"this_property": ["Our DFT code, r²SCAN single point, 2 runs (8 atoms): 8 s (96 k-points) and 16 s (300 k-points) on 4 vCPUs (AMD EPYC).", "Our DFT code, r²SCAN single point with band energies, 2 runs (8 atoms, 96 k-points): 10 s (bands at 21 k-points) and 19 s (bands at 114 k-points) on 4 vCPUs (AMD EPYC).", "Our DFT code, HSE06 single point with band energies (8 atoms, 5×5×5 k-mesh, bands at 2 k-points): 34 s on 16 vCPUs (AMD EPYC).", "Our DFT code, r²SCAN single point with band energies (8 atoms, 192 k-points, bands at 4 k-points): 9 s on 4 vCPUs (AMD EPYC).", "Our DFT code, r²SCAN DFPT Γ-point phonons, permittivity and Born charges with their ground state (8 atoms, 108 k-points, further k-points of its own for the field's response): 20 s on 16 vCPUs (AMD EPYC).", "pydefect, finite-size charge corrections, 21 runs: 2 to 3 s each on 4 vCPUs (AMD EPYC), summing to 49 s.", "Its runs, timed or not, include those on the perfect crystal, and the semilocal search for the defect's structures."]}}